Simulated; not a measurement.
{"material": "amorphous SiO₂/largely crystalline HfO₂ with an oxide layer of 50% Mo and 50% Zr", "family": "dipole layers between amorphous silica and largely crystalline hafnia", "design": {"dopant": "Zr", "codopant": "Mo", "share": 50}, "added_cations_1e14_per_cm2": {"Mo": 3.63, "Zr": 3.63}, "method": "Learned potentials made this structure. NEP89 quenched the two films, and PET-MAD relaxed them, and then, with every mass set to 25 u, melted the middle of the stack at 5000 K, held it at 3200 K for 4.5 ps, cooled it to 1400 K in 9 ps and then to 100 K, and relaxed it. r²SCAN at 500 eV (PAW, Γ point, dipole correction) then relaxed it for up to 12 steps, towards 0.12 eV/Å. Atoms tagged 0 stayed where the potentials put them, and those tagged 2 moved as one body. The undoped stacks' and crystalline oxides' values were calculated beforehand in the DFT code, with the same PAW files. A threshold shift is the vacuum step of a blank, which is the same stack with a layer of HfO₂, less this stack's.", "check_against_measurements": "This method missed its check: for six elements, differences between mean shifts were 0.32 V off, where 0.25 was allowed and predicting no change gives 0.44. That supports a large change's direction, and not its size. The other quantities are unchecked. No measured shift was compared for Mo. No measured shift was compared for Zr.", "limits": "There is no silicon channel, gate metal or fixed charge, and the layer was put at the interface by hand. The potentials have no explicit long-range electrostatics. PET-MAD's energies favour large dipoles more than r²SCAN's do, so it probably exaggerates differences between layers. The slab's free faces can set its gap. The melt's height is fixed by an assumed volume for each oxide, which the added thickness mostly repeats.", "note": "This is one small glass. Its step scatters from glass to glass by 0.6 to 1.2 V, depending on the layer, so only the mean of many is a prediction. A state's shares are as the DFT code divides it among the atoms, and another division would give other shares.", "zero_of_the_shifts": "The blank only adds HfO₂ to HfO₂, which should shift nothing, yet its vacuum step lies 0.26 ± 0.05 V from that of the stack with no layer, for an unknown cause. So the zero of these shifts is unsure by about that much, and those from the blank were mostly more negative than the measured ones. This layer's mean shift is negative from the blank and positive from the stack with no layer, so the calculation doesn't show which way it moves a threshold.", "threshold_shift_of_all_cells_V": {"mean": -0.153, "standard_error": 0.071, "cells": 123, "mean_from_the_stack_with_no_layer": 0.115}, "r2SCAN": {"vacuum_step_hafnia_less_silica_eV": -1.736, "slab_gap_eV": 3.335, "highest_filled_state_shares": {"O": 0.95, "Si": 0.0, "Hf": 0.05, "Mo": 0.0, "Zr": 0.0}, "lowest_empty_state_shares": {"O": 0.38, "Si": 0.0, "Hf": 0.02, "Mo": 0.56, "Zr": 0.05}, "threshold_shift_V": 0.507, "largest_force_left_eV_per_angstrom": 0.282, "dopants": {"Mo": {"effective_coordination_number": 3.72, "oxygen_bond_angstrom": 1.773, "share_of_its_oxygens_on_Si": 0.06, "share_of_its_oxygens_on_Hf": 0.31}, "Zr": {"effective_coordination_number": 5.56, "oxygen_bond_angstrom": 2.098, "share_of_its_oxygens_on_Si": 0.0, "share_of_its_oxygens_on_Hf": 0.68}}, "Si_O_Si_bridges": 47, "oxygens_on_one_Si": 2, "O_O_bonds": 0}, "structure_from_the_learned_potentials": {"cell_angstrom": [10.5, 10.5, 30.0], "elements": "O Si O O Si Si O O O O O Si O Si O Si O O Si O O O O Si Si O Si O Si O Si O O O Si Si O O Si O O O Si O Si O Si Si Si O O O Si Si O O O Si O O O O O O O Si O O O O O O O O O Hf Hf O O O O O O O O Hf O O O O O O O Hf O O O O O O Hf Hf O O O O Hf O Hf Hf O O O Hf Hf O O O O Hf O O O Hf O Hf O O O Hf Hf Hf O Hf O Hf O Hf Hf Hf Hf O O Hf O O O Mo Mo O O O O Mo O O O Zr O O Zr O O Zr O O Mo O O O O Zr", "tags": "1000001100100110001011011011110010101011100100010011000011100010000010102122111222221221122212122111122111111221111212211121222222222211112211111111111111111111111111111111", "positions_angstrom": [[8.403, 9.461, 9.58], [5.124, 1.172, 6.184], [5.323, 3.706, 8.522], [8.865, 1.651, 5.887], [7.66, 2.62, 6.406], [10.136, 1.412, 6.857], [7.496, 1.699, 12.387], [3.67, 0.475, 10.328], [8.237, 4.099, 6.153], [4.528, 6.225, 8.528], [10.409, 8.854, 12.08], [8.641, 9.618, 8.014], [7.549, 8.554, 5.162], [3.419, 0.998, 11.839], [3.021, 2.555, 11.883], [0.167, 6.698, 8.548], [8.772, 8.165, 7.312], [3.753, 8.69, 8.989], [2.863, 9.972, 9.346], [9.89, 0.076, 7.735], [9.894, 4.357, 10.081], [4.897, 0.966, 12.531], [0.75, 8.021, 7.752], [9.669, 7.533, 11.472], [1.465, 9.246, 11.793], [2.434, 0.303, 8.047], [7.261, 8.77, 10.519], [8.081, 7.785, 11.487], [2.282, 3.548, 10.854], [3.292, 4.36, 9.914], [5.025, 7.752, 8.572], [9.002, 6.321, 5.343], [6.095, 1.839, 10.252], [10.246, 2.674, 7.885], [9.033, 2.043, 12.027], [6.013, 2.256, 8.719], [10.012, 1.166, 12.957], [3.163, 4.462, 7.124], [10.278, 2.862, 9.507], [1.354, 4.505, 11.777], [6.578, 9.957, 11.329], [3.552, 1.296, 5.803], [1.809, 5.321, 6.822], [2.196, 0.088, 12.473], [9.44, 5.14, 6.372], [1.423, 5.681, 8.375], [2.34, 0.419, 6.438], [10.246, 4.693, 11.662], [8.935, 7.883, 5.703], [7.305, 10.165, 7.289], [1.576, 9.482, 10.194], [9.41, 3.576, 12.496], [4.047, 4.688, 8.516], [1.264, 8.144, 6.202], [5.156, 1.198, 7.822], [0.493, 4.634, 6.102], [6.22, 7.939, 9.627], [6.258, 0.99, 11.626], [9.342, 1.871, 10.422], [9.471, 5.82, 7.849], [0.996, 1.225, 6.032], [10.416, 8.448, 5.299], [9.883, 6.135, 12.261], [2.024, 6.709, 5.956], [6.22, 2.295, 5.694], [6.49, 9.203, 6.241], [7.465, 2.416, 8.01], [5.609, 8.139, 7.096], [10.26, 7.207, 9.995], [2.268, 9.375, 5.915], [1.328, 2.614, 9.92], [5.518, 10.246, 5.506], [4.398, 4.99, 24.788], [2.724, 6.662, 19.151], [6.883, 10.239, 23.02], [8.358, 3.24, 24.407], [9.345, 6.76, 20.702], [5.472, 8.503, 21.201], [7.404, 10.15, 15.83], [1.633, 3.236, 23.022], [4.4, 8.488, 24.785], [6.88, 3.241, 23.025], [9.605, 3.248, 22.82], [4.401, 1.489, 24.785], [2.578, 10.196, 19.201], [5.768, 4.99, 23.315], [4.358, 10.242, 22.828], [3.6, 6.152, 14.062], [8.21, 1.416, 20.867], [1.633, 6.736, 23.024], [1.958, 1.484, 24.835], [9.653, 1.492, 24.774], [7.978, 6.786, 19.05], [0.519, 4.987, 23.307], [1.828, 4.736, 17.234], [7.212, 8.491, 24.836], [1.958, 4.984, 24.837], [2.007, 1.464, 17.309], [5.485, 10.247, 19.267], [5.491, 1.5, 21.168], [1.544, 1.434, 19.412], [0.522, 8.486, 23.304], [4.354, 6.742, 22.829], [5.459, 4.922, 21.201], [10.472, 3.322, 18.917], [0.246, 1.538, 21.075], [0.238, 1.75, 14.679], [5.479, 6.682, 19.351], [6.655, 8.449, 19.555], [0.523, 1.486, 23.304], [7.213, 1.489, 24.835], [10.455, 0.026, 18.898], [9.494, 2.787, 15.656], [9.347, 10.204, 20.663], [4.122, 3.2, 20.696], [1.958, 8.488, 24.835], [1.599, 8.506, 17.382], [6.882, 6.739, 23.025], [1.635, 10.237, 23.019], [1.527, 5.015, 19.376], [9.129, 8.304, 17.176], [0.248, 8.592, 21.041], [9.651, 4.992, 24.781], [9.385, 3.266, 20.748], [9.653, 8.488, 24.776], [8.359, 6.738, 24.408], [4.353, 3.245, 22.83], [9.606, 6.741, 22.819], [7.211, 4.989, 24.838], [3.104, 3.236, 24.414], [8.359, 10.238, 24.405], [5.77, 1.489, 23.313], [9.609, 10.24, 22.819], [3.105, 10.236, 24.411], [2.992, 8.435, 20.912], [6.706, 5.004, 19.518], [2.961, 1.487, 20.902], [4.059, 6.666, 20.748], [3.105, 6.736, 24.414], [5.771, 8.49, 23.313], [4.068, 10.219, 20.721], [0.261, 4.884, 21.108], [5.498, 3.215, 19.21], [1.577, 8.316, 19.381], [2.937, 4.906, 20.887], [0.215, 6.673, 19.249], [1.935, 2.779, 15.057], [5.862, 9.293, 16.135], [8.423, 6.612, 16.959], [7.947, 3.311, 19.317], [7.963, 10.042, 19.035], [4.239, 3.372, 16.59], [8.198, 8.471, 20.958], [3.676, 7.752, 13.523], [7.369, 4.921, 17.469], [2.236, 7.93, 12.311], [7.714, 6.767, 15.448], [8.89, 3.519, 17.421], [4.902, 7.91, 12.353], [8.064, 1.6, 17.579], [2.293, 9.932, 16.392], [8.204, 5.074, 20.953], [2.818, 9.054, 14.74], [9.084, 10.343, 17.226], [2.648, 3.189, 19.043], [4.441, 10.278, 16.579], [2.579, 3.205, 16.747], [6.323, 8.195, 17.451], [0.229, 0.132, 15.844], [5.337, 8.326, 14.812], [9.749, 5.452, 16.795], [6.772, 1.475, 19.431]]}, "structure_after_r2SCAN": {"cell_angstrom": [10.5, 10.5, 30.0], "elements": "O Si O O Si Si O O O O O Si O Si O Si O O Si O O O O Si Si O Si O Si O Si O O O Si Si O O Si O O O Si O Si O Si Si Si O O O Si Si O O O Si O O O O O O O Si O O O O O O O O O Hf Hf O O O O O O O O Hf O O O O O O O Hf O O O O O O Hf Hf O O O O Hf O Hf Hf O O O Hf Hf O O O O Hf O O O Hf O Hf O O O Hf Hf Hf O Hf O Hf O Hf Hf Hf Hf O O Hf O O O Mo Mo O O O O Mo O O O Zr O O Zr O O Zr O O Mo O O O O Zr", "tags": "1000001100100110001011011011110010101011100100010011000011100010000010102122111222221221122212122111122111111221111212211121222222222211112211111111111111111111111111111111", "positions_angstrom": [[8.414, 9.461, 9.583], [5.124, 1.172, 6.184], [5.323, 3.706, 8.522], [8.865, 1.651, 5.887], [7.66, 2.62, 6.406], [10.136, 1.412, 6.857], [7.621, 1.517, 12.372], [3.675, 0.439, 10.358], [8.237, 4.099, 6.153], [4.528, 6.225, 8.528], [10.717, 8.538, 12.226], [8.641, 9.618, 8.014], [7.549, 8.554, 5.162], [3.482, 0.96, 11.872], [2.953, 2.472, 11.905], [0.167, 6.698, 8.548], [8.772, 8.165, 7.312], [3.753, 8.69, 8.989], [2.867, 9.974, 9.338], [9.89, 0.076, 7.735], [9.86, 4.271, 10.102], [4.964, 0.979, 12.525], [0.75, 8.021, 7.752], [9.743, 7.418, 11.52], [1.684, 9.036, 11.736], [2.434, 0.303, 8.047], [7.292, 8.73, 10.515], [8.2, 7.862, 11.531], [2.29, 3.513, 10.848], [3.318, 4.326, 9.927], [5.025, 7.752, 8.572], [9.002, 6.321, 5.343], [6.133, 1.822, 10.253], [10.246, 2.674, 7.885], [9.174, 1.842, 12.024], [6.013, 2.256, 8.719], [10.17, 0.849, 12.804], [3.163, 4.462, 7.124], [10.288, 2.803, 9.508], [1.363, 4.493, 11.741], [6.508, 9.886, 11.29], [3.552, 1.296, 5.803], [1.809, 5.321, 6.822], [2.312, -0.082, 12.554], [9.44, 5.14, 6.372], [1.423, 5.681, 8.375], [2.34, 0.419, 6.438], [10.24, 4.558, 11.683], [8.935, 7.883, 5.703], [7.305, 10.165, 7.289], [1.575, 9.49, 10.193], [9.531, 3.363, 12.512], [4.047, 4.688, 8.516], [1.264, 8.144, 6.202], [5.156, 1.198, 7.822], [0.493, 4.634, 6.102], [6.277, 7.908, 9.578], [6.324, 0.942, 11.606], [9.408, 1.751, 10.396], [9.471, 5.82, 7.849], [0.996, 1.225, 6.032], [10.416, 8.448, 5.299], [9.804, 5.989, 12.266], [2.024, 6.709, 5.956], [6.22, 2.295, 5.694], [6.49, 9.203, 6.241], [7.465, 2.416, 8.01], [5.609, 8.139, 7.096], [10.298, 7.164, 10.021], [2.268, 9.375, 5.915], [1.352, 2.594, 9.892], [5.518, 10.246, 5.506], [5.097, 3.848, 24.54], [3.432, 5.549, 18.904], [7.582, 9.097, 22.772], [9.056, 2.097, 24.159], [10.05, 5.635, 20.458], [6.175, 7.363, 20.947], [8.039, 9.026, 15.622], [2.332, 2.094, 22.774], [5.099, 7.346, 24.537], [7.579, 2.098, 22.777], [10.304, 2.106, 22.572], [5.1, 0.347, 24.537], [3.313, 9.092, 18.883], [6.467, 3.848, 23.067], [5.057, 9.099, 22.58], [3.807, 5.612, 13.441], [8.925, 0.28, 20.614], [2.332, 5.594, 22.776], [2.657, 0.342, 24.587], [10.352, 0.349, 24.526], [8.689, 5.66, 18.826], [1.218, 3.844, 23.059], [2.53, 3.665, 17.013], [7.911, 7.348, 24.588], [2.656, 3.842, 24.589], [2.662, 0.406, 17.086], [6.209, 9.105, 19.02], [6.203, 0.362, 20.912], [2.248, 0.323, 19.192], [1.221, 7.343, 23.056], [5.053, 5.599, 22.581], [6.165, 3.779, 20.952], [11.188, 2.192, 18.695], [0.954, 0.396, 20.839], [0.906, 0.707, 14.336], [6.187, 5.549, 19.117], [7.374, 7.314, 19.301], [1.222, 0.343, 23.056], [7.912, 0.346, 24.587], [11.186, -1.125, 18.65], [10.358, 1.782, 15.502], [10.057, 9.066, 20.408], [4.837, 2.071, 20.442], [2.657, 7.345, 24.587], [2.282, 7.409, 17.1], [7.581, 5.597, 22.777], [2.334, 9.094, 22.771], [2.241, 3.899, 19.15], [9.783, 7.184, 16.921], [0.954, 7.464, 20.789], [10.35, 3.849, 24.533], [10.084, 2.135, 20.506], [10.352, 7.345, 24.528], [9.058, 5.595, 24.16], [5.052, 2.102, 22.582], [10.304, 5.598, 22.572], [7.91, 3.847, 24.59], [3.802, 2.093, 24.166], [9.058, 9.095, 24.157], [6.469, 0.346, 23.065], [10.308, 9.098, 22.572], [3.804, 9.093, 24.163], [3.689, 7.333, 20.64], [7.413, 3.874, 19.28], [3.669, 0.347, 20.66], [4.761, 5.555, 20.498], [3.804, 5.593, 24.166], [6.47, 7.347, 23.065], [4.786, 9.092, 20.456], [0.967, 3.75, 20.869], [6.205, 2.076, 18.958], [2.274, 7.196, 19.105], [3.651, 3.788, 20.649], [0.929, 5.553, 19.015], [2.612, 1.725, 14.818], [6.518, 8.127, 15.905], [9.069, 5.498, 16.693], [8.65, 2.186, 19.083], [8.677, 8.915, 18.787], [4.909, 2.282, 16.321], [8.896, 7.344, 20.724], [4.116, 7.244, 13.126], [8.043, 3.819, 17.226], [2.723, 7.84, 11.956], [8.413, 5.628, 15.153], [9.614, 2.431, 17.193], [5.414, 7.365, 12.041], [8.821, 0.484, 17.334], [2.979, 8.954, 16.29], [8.912, 3.944, 20.715], [3.49, 8.472, 14.463], [9.792, 9.223, 16.944], [3.357, 2.073, 18.815], [5.147, 9.113, 16.462], [3.249, 2.135, 16.495], [7.027, 6.971, 17.171], [0.861, -0.897, 15.565], [5.894, 7.302, 14.524], [10.428, 4.372, 16.604], [7.497, 0.34, 19.174]]}, "run_times": ["melt and quench of 2 cells with the learned potential PET-MAD, 64 runs (172 atoms): 2,144 to 6,633 s each on 4 vCPUs (AMD EPYC, Intel Xeon).", "r²SCAN relaxation, 127 runs (172 atoms): 118 to 975 s each on 16 vCPUs (AMD EPYC, Intel Xeon).", "HSE06 single point, 4 runs (172 atoms): 532 to 841 s each on 16 vCPUs (AMD EPYC)."]}